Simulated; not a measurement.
{"material": "amorphous Al₀.₈Ca₀.₂O₀.₈₅N₀.₃₇ on 4H-SiC", "family": "amorphous insulators on GaN and silicon carbide", "design": {"channel": "4H-SiC", "host": "Al", "guest": "Ca", "share": 0.2, "nitrogen": 0.3}, "what": "one periodic stack of amorphous Al₀.₈Ca₀.₂O₀.₈₅N₀.₃₇ and 4H-SiC(0001), with two interfaces", "formula": "Al43Ca11C120H24N23O53Si120", "method": "Quenched from the melt with the learned potential PET-MAD, and partly relaxed in r²SCAN with the channel's inner planes held. The barriers use this stack's line-up, HSE06 edges for the channel, and dielectric-dependent PBE0 edges for the vibrating glass. The channel is two mirrored halves, whose backs are capped with hydrogen and face each other across a gap.", "check_against_measurements": {"summary": "Barriers for holes were compared with 18 photoemission values from three groups, mostly of simple oxides on GaN. A change of insulator within one group's values was 0.63 eV off, against 1.03 eV for predicting no change, but among the metal oxides alone it was hardly better than predicting no change. Barriers for electrons failed the same check (1.6 eV off, no better than no change), and oxynitrides, the interface's own dipole and the other properties are unchecked.", "properties": {"barrier for holes": {"bar": "missed, with an error in a change of 0.63 eV, where 0.5 was allowed and predicting no change gives 1.03", "least_change_taken_as_resolved": "0.65 eV"}}, "failed": {"barrier for electrons": "an error in a change of 1.63 eV, against a bar of 0.50 and 1.60 for predicting no change"}}, "known_limit": "Against 12 measured cases on GaN and SiC, ten of this method's conduction edges were within about 0.8 eV, as often high as low. MgO's was about 3 eV too low, and that of an oxide of Al and Ti 1.5 eV too high. So a change in the barrier for electrons between insulators was no better than predicting none.", "caveats": ["By our own rule, a cell is partly crystallised if its cations' strongest Bragg peak is over half a perfect crystal's. Glassy ones have 0.15 to 0.4 of it, and some lie between.", "The hybrid's gaps of these glasses can miss those of real films by about 2 eV either way. Silica's is 9.9 eV against a measured 8.9 (Afanas'ev and Stesmans, 2000), and MgO's barriers on GaN are 2.3 eV for holes and 0.1 for electrons, against a measured 1.2 and 2.8 (Supardan and colleagues, 2019)."], "against_photoemission": "This very pair wasn't compared. In the check's Al₂O₃ on 4H-SiC, the insulator's conduction edge over the channel's valence edge is 0.82 eV below one group's measured value, and the barrier for holes is 0.71 eV above one group's measured value. Nitrogen moves the valence edge, and this design may miss by another amount.", "quench_ps": 13.8, "partly_crystallised": false, "strongest_bragg_peak_of_the_cations": 0.363, "barriers_ev": {"electrons": 0.956, "holes": 0.907}, "r2scan_gap_at_one_k_point_ev": 2.207, "largest_force_left_ev_angstrom": 0.083, "structure_from_learned_potential": {"lattice_angstrom": [[9.228, 5.328, 0.0], [-9.228, 5.328, 0.0], [0.0, 0.0, 47.025]], "sites_fractional": [["Si", 0.9997, 0.5022, 0.5813], ["Si", 0.1683, 0.8404, 0.5853], ["Si", 0.0031, 0.0017, 0.5853], ["Si", 0.1677, 0.3346, 0.5832], ["Si", 0.3353, 0.67, 0.5834], ["Si", 0.3377, 0.1662, 0.5802], ["Si", 0.4957, 0.4975, 0.5833], ["Si", 0.6648, 0.8309, 0.5837], ["Si", 0.5009, 0.0013, 0.581], ["Si", 0.6694, 0.3348, 0.5803], ["Si", 0.8293, 0.6658, 0.5841], ["Si", 0.8334, 0.1661, 0.5819], ["C", 0.1676, 0.6713, 0.5707], ["C", 0.3333, 0.9984, 0.5683], ["C", 0.1681, 0.1671, 0.57], ["C", 0.3327, 0.5008, 0.5697], ["C", 0.5021, 0.8349, 0.5694], ["C", 0.5025, 0.336, 0.5689], ["C", 0.663, 0.6645, 0.5698], ["C", 0.8344, 0.9986, 0.5711], ["C", 0.6683, 0.1677, 0.5681], ["C", 0.8334, 0.5026, 0.5689], ["C", 0.9986, 0.8335, 0.5712], ["C", 0.0012, 0.3338, 0.5692], ["Si", 0.167, 0.6682, 0.5298], ["Si", 0.3326, 0.9988, 0.5287], ["Si", 0.1662, 0.1663, 0.5294], ["Si", 0.3333, 0.5002, 0.5294], ["Si", 0.5004, 0.8333, 0.5292], ["Si", 0.5005, 0.3343, 0.5287], ["Si", 0.6657, 0.6662, 0.5295], ["Si", 0.8337, 0.9993, 0.5298], ["Si", 0.667, 0.1668, 0.5284], ["Si", 0.8333, 0.5009, 0.5288], ["Si", 0.9998, 0.8335, 0.5302], ["Si", 0.0005, 0.3334, 0.5291], ["C", 0.1667, 0.5, 0.5159], ["C", 0.3333, 0.8333, 0.5159], ["C", 0.1667, 1.0, 0.5159], ["C", 0.3333, 0.3333, 0.5159], ["C", 0.5, 0.6667, 0.5159], ["C", 0.5, 0.1667, 0.5159], ["C", 0.6667, 0.5, 0.5159], ["C", 0.8333, 0.8333, 0.5159], ["C", 0.6667, 1.0, 0.5159], ["C", 0.8333, 0.3333, 0.5159], ["C", 0.0, 0.6667, 0.5159], ["C", 0.0, 0.1667, 0.5159], ["Si", 0.1667, 0.5, 0.4757], ["Si", 0.3333, 0.8333, 0.4757], ["Si", 0.1667, 1.0, 0.4757], ["Si", 0.3333, 0.3333, 0.4757], ["Si", 0.5, 0.6667, 0.4757], ["Si", 0.5, 0.1667, 0.4757], ["Si", 0.6667, 0.5, 0.4757], ["Si", 0.8333, 0.8333, 0.4757], ["Si", 0.6667, 1.0, 0.4757], ["Si", 0.8333, 0.3333, 0.4757], ["Si", 0.0, 0.6667, 0.4757], ["Si", 0.0, 0.1667, 0.4757], ["C", 0.1667, 0.6667, 0.4623], ["C", 0.3333, 0.0, 0.4623], ["C", 0.1667, 0.1667, 0.4623], ["C", 0.3333, 0.5, 0.4623], ["C", 0.5, 0.8333, 0.4623], ["C", 0.5, 0.3333, 0.4623], ["C", 0.6667, 0.6667, 0.4623], ["C", 0.8333, 0.0, 0.4623], ["C", 0.6667, 0.1667, 0.4623], ["C", 0.8333, 0.5, 0.4623], ["C", 0.0, 0.8333, 0.4623], ["C", 0.0, 0.3333, 0.4623], ["Si", 0.1667, 0.6667, 0.4221], ["Si", 0.3333, 0.0, 0.4221], ["Si", 0.1667, 0.1667, 0.4221], ["Si", 0.3333, 0.5, 0.4221], ["Si", 0.5, 0.8333, 0.4221], ["Si", 0.5, 0.3333, 0.4221], ["Si", 0.6667, 0.6667, 0.4221], ["Si", 0.8333, 0.0, 0.4221], ["Si", 0.6667, 0.1667, 0.4221], ["Si", 0.8333, 0.5, 0.4221], ["Si", 0.0, 0.8333, 0.4221], ["Si", 0.0, 0.3333, 0.4221], ["C", 1.0, 0.5, 0.4089], ["C", 0.1667, 0.8333, 0.4089], ["C", 0.0, 0.0, 0.4089], ["C", 0.1667, 0.3333, 0.4089], ["C", 0.3333, 0.6667, 0.4089], ["C", 0.3333, 0.1667, 0.4089], ["C", 0.5, 0.5, 0.4089], ["C", 0.6667, 0.8333, 0.4089], ["C", 0.5, 1.0, 0.4089], ["C", 0.6667, 0.3333, 0.4089], ["C", 0.8333, 0.6667, 0.4089], ["C", 0.8333, 0.1667, 0.4089], ["Si", 1.0, 0.5, 0.3686], ["Si", 0.1667, 0.8333, 0.3686], ["Si", 0.0, 0.0, 0.3686], ["Si", 0.1667, 0.3333, 0.3686], ["Si", 0.3333, 0.6667, 0.3686], ["Si", 0.3333, 0.1667, 0.3686], ["Si", 0.5, 0.5, 0.3686], ["Si", 0.6667, 0.8333, 0.3686], ["Si", 0.5, 1.0, 0.3686], ["Si", 0.6667, 0.3333, 0.3686], ["Si", 0.8333, 0.6667, 0.3686], ["Si", 0.8333, 0.1667, 0.3686], ["C", 0.1667, 0.6667, 0.3552], ["C", 0.3333, 0.0, 0.3552], ["C", 0.1667, 0.1667, 0.3552], ["C", 0.3333, 0.5, 0.3552], ["C", 0.5, 0.8333, 0.3552], ["C", 0.5, 0.3333, 0.3552], ["C", 0.6667, 0.6667, 0.3552], ["C", 0.8333, 0.0, 0.3552], ["C", 0.6667, 0.1667, 0.3552], ["C", 0.8333, 0.5, 0.3552], ["C", 0.0, 0.8333, 0.3552], ["C", 0.0, 0.3333, 0.3552], ["H", 0.1667, 0.6667, 0.3324], ["H", 0.3333, 0.0, 0.3324], ["H", 0.1667, 0.1667, 0.3324], ["H", 0.3333, 0.5, 0.3324], ["H", 0.5, 0.8333, 0.3324], ["H", 0.5, 0.3333, 0.3324], ["H", 0.6667, 0.6667, 0.3324], ["H", 0.8333, 0.0, 0.3324], ["H", 0.6667, 0.1667, 0.3324], ["H", 0.8333, 0.5, 0.3324], ["H", 0.0, 0.8333, 0.3324], ["H", 0.0, 0.3333, 0.3324], ["Si", 0.0019, 0.5071, 0.0006], ["Si", 0.1691, 0.8402, 0.0014], ["Si", 0.0025, 0.0015, 0.9973], ["Si", 0.1589, 0.3365, 0.9978], ["Si", 0.3352, 0.6731, 0.0005], ["Si", 0.3334, 0.1731, 0.9996], ["Si", 0.4984, 0.5011, 0.9983], ["Si", 0.6644, 0.836, 0.9996], ["Si", 0.501, 0.0059, 0.0045], ["Si", 0.67, 0.339, 0.0016], ["Si", 0.8357, 0.6676, 0.0002], ["Si", 0.8327, 0.1719, 0.9997], ["C", 0.1692, 0.6727, 0.0134], ["C", 0.332, 0.0057, 0.0144], ["C", 0.1638, 0.1701, 0.0123], ["C", 0.3318, 0.5029, 0.0119], ["C", 0.5007, 0.8351, 0.0146], ["C", 0.501, 0.3376, 0.0133], ["C", 0.6667, 0.6689, 0.0118], ["C", 0.8345, 0.002, 0.0112], ["C", 0.669, 0.1721, 0.0149], ["C", 0.836, 0.5046, 0.0145], ["C", 0.0005, 0.8365, 0.013], ["C", 0.9986, 0.3384, 0.0135], ["Si", 0.1671, 0.6674, 0.0538], ["Si", 0.3324, 0.0012, 0.0542], ["Si", 0.1656, 0.1672, 0.0528], ["Si", 0.3329, 0.5, 0.0529], ["Si", 0.5002, 0.8327, 0.0543], ["Si", 0.4997, 0.3341, 0.0534], ["Si", 0.6663, 0.6666, 0.053], ["Si", 0.8342, 0.0005, 0.0527], ["Si", 0.6679, 0.1682, 0.0544], ["Si", 0.8339, 0.5006, 0.0541], ["Si", 0.0002, 0.8343, 0.0535], ["Si", 0.0, 0.3341, 0.0534], ["C", 0.1667, 0.5, 0.0668], ["C", 0.3333, 0.8333, 0.0668], ["C", 0.1667, 1.0, 0.0668], ["C", 0.3333, 0.3333, 0.0668], ["C", 0.5, 0.6667, 0.0668], ["C", 0.5, 0.1667, 0.0668], ["C", 0.6667, 0.5, 0.0668], ["C", 0.8333, 0.8333, 0.0668], ["C", 0.6667, 1.0, 0.0668], ["C", 0.8333, 0.3333, 0.0668], ["C", 0.0, 0.6667, 0.0668], ["C", 0.0, 0.1667, 0.0668], ["Si", 0.1667, 0.5, 0.1071], ["Si", 0.3333, 0.8333, 0.1071], ["Si", 0.1667, 1.0, 0.1071], ["Si", 0.3333, 0.3333, 0.1071], ["Si", 0.5, 0.6667, 0.1071], ["Si", 0.5, 0.1667, 0.1071], ["Si", 0.6667, 0.5, 0.1071], ["Si", 0.8333, 0.8333, 0.1071], ["Si", 0.6667, 1.0, 0.1071], ["Si", 0.8333, 0.3333, 0.1071], ["Si", 0.0, 0.6667, 0.1071], ["Si", 0.0, 0.1667, 0.1071], ["C", 0.1667, 0.6667, 0.1205], ["C", 0.3333, 0.0, 0.1205], ["C", 0.1667, 0.1667, 0.1205], ["C", 0.3333, 0.5, 0.1205], ["C", 0.5, 0.8333, 0.1205], ["C", 0.5, 0.3333, 0.1205], ["C", 0.6667, 0.6667, 0.1205], ["C", 0.8333, 0.0, 0.1205], ["C", 0.6667, 0.1667, 0.1205], ["C", 0.8333, 0.5, 0.1205], ["C", 0.0, 0.8333, 0.1205], ["C", 0.0, 0.3333, 0.1205], ["Si", 0.1667, 0.6667, 0.1606], ["Si", 0.3333, 0.0, 0.1606], ["Si", 0.1667, 0.1667, 0.1606], ["Si", 0.3333, 0.5, 0.1606], ["Si", 0.5, 0.8333, 0.1606], ["Si", 0.5, 0.3333, 0.1606], ["Si", 0.6667, 0.6667, 0.1606], ["Si", 0.8333, 0.0, 0.1606], ["Si", 0.6667, 0.1667, 0.1606], ["Si", 0.8333, 0.5, 0.1606], ["Si", 0.0, 0.8333, 0.1606], ["Si", 0.0, 0.3333, 0.1606], ["C", 1.0, 0.5, 0.1739], ["C", 0.1667, 0.8333, 0.1739], ["C", 0.0, 0.0, 0.1739], ["C", 0.1667, 0.3333, 0.1739], ["C", 0.3333, 0.6667, 0.1739], ["C", 0.3333, 0.1667, 0.1739], ["C", 0.5, 0.5, 0.1739], ["C", 0.6667, 0.8333, 0.1739], ["C", 0.5, 1.0, 0.1739], ["C", 0.6667, 0.3333, 0.1739], ["C", 0.8333, 0.6667, 0.1739], ["C", 0.8333, 0.1667, 0.1739], ["Si", 1.0, 0.5, 0.2142], ["Si", 0.1667, 0.8333, 0.2142], ["Si", 0.0, 0.0, 0.2142], ["Si", 0.1667, 0.3333, 0.2142], ["Si", 0.3333, 0.6667, 0.2142], ["Si", 0.3333, 0.1667, 0.2142], ["Si", 0.5, 0.5, 0.2142], ["Si", 0.6667, 0.8333, 0.2142], ["Si", 0.5, 1.0, 0.2142], ["Si", 0.6667, 0.3333, 0.2142], ["Si", 0.8333, 0.6667, 0.2142], ["Si", 0.8333, 0.1667, 0.2142], ["C", 0.1667, 0.6667, 0.2276], ["C", 0.3333, 0.0, 0.2276], ["C", 0.1667, 0.1667, 0.2276], ["C", 0.3333, 0.5, 0.2276], ["C", 0.5, 0.8333, 0.2276], ["C", 0.5, 0.3333, 0.2276], ["C", 0.6667, 0.6667, 0.2276], ["C", 0.8333, 0.0, 0.2276], ["C", 0.6667, 0.1667, 0.2276], ["C", 0.8333, 0.5, 0.2276], ["C", 0.0, 0.8333, 0.2276], ["C", 0.0, 0.3333, 0.2276], ["H", 0.1667, 0.6667, 0.2503], ["H", 0.3333, 0.0, 0.2503], ["H", 0.1667, 0.1667, 0.2503], ["H", 0.3333, 0.5, 0.2503], ["H", 0.5, 0.8333, 0.2503], ["H", 0.5, 0.3333, 0.2503], ["H", 0.6667, 0.6667, 0.2503], ["H", 0.8333, 0.0, 0.2503], ["H", 0.6667, 0.1667, 0.2503], ["H", 0.8333, 0.5, 0.2503], ["H", 0.0, 0.8333, 0.2503], ["H", 0.0, 0.3333, 0.2503], ["O", 0.6931, 0.0038, 0.6803], ["Al", 0.6298, 0.7542, 0.8052], ["Al", 0.9422, 0.4383, 0.6939], ["N", 0.328, 0.1382, 0.7211], ["O", 0.3487, 0.3471, 0.9136], ["Ca", 0.4881, 0.854, 0.6479], ["O", 0.267, 0.745, 0.6742], ["Ca", 0.5384, 0.1706, 0.9381], ["O", 0.2399, 0.2019, 0.8608], ["O", 0.5874, 0.6318, 0.9], ["O", 0.9576, 0.6049, 0.6827], ["N", 0.3279, 0.1755, 0.9632], ["O", 0.4228, 0.671, 0.8562], ["O", 0.4905, 0.4915, 0.6197], ["N", 0.6096, 0.9115, 0.8178], ["O", 0.5443, 0.0169, 0.7192], ["N", 0.0085, 0.5211, 0.963], ["O", 0.8373, 0.1881, 0.9654], ["Al", 0.3264, 0.9021, 0.8997], ["O", 0.5006, 0.4056, 0.6991], ["Al", 0.9787, 0.3393, 0.9479], ["O", 0.36, 0.1676, 0.6147], ["O", 0.9903, 0.1023, 0.7758], ["Ca", 0.9413, 0.4357, 0.7558], ["Al", 0.12, 0.7258, 0.8015], ["O", 0.1942, 0.7237, 0.9122], ["Al", 0.5095, 0.1681, 0.6321], ["Al", 0.6637, 0.1548, 0.6931], ["Al", 0.5441, 0.4555, 0.9082], ["N", 0.5447, 0.177, 0.669], ["Ca", 0.7511, 0.5583, 0.7081], ["N", 0.2649, 0.1824, 0.6616], ["Al", 0.3035, 0.0755, 0.7767], ["Al", 0.7888, 0.5956, 0.8329], ["Al", 0.83, 0.4938, 0.9469], ["O", 0.7798, 0.3189, 0.7127], ["Al", 0.7621, 0.0256, 0.8444], ["Al", 0.377, 0.9952, 0.7305], ["O", 0.656, 0.8126, 0.6189], ["N", 0.7387, 0.1673, 0.8658], ["N", 0.9502, 0.1063, 0.8348], ["Al", 0.4176, 0.3312, 0.7363], ["O", 0.1754, 0.8446, 0.9646], ["N", 0.1516, 0.897, 0.7829], ["N", 0.674, 0.4808, 0.8038], ["Al", 0.1714, 0.6852, 0.9484], ["O", 0.1769, 0.8715, 0.6197], ["O", 0.0137, 0.9322, 0.7312], ["Al", 0.4319, 0.8279, 0.8376], ["O", 0.3379, 0.7055, 0.9643], ["O", 0.0139, 0.9804, 0.9619], ["Ca", 0.1649, 0.5436, 0.6467], ["N", 0.4385, 0.5929, 0.7902], ["Al", 0.1215, 0.7741, 0.6859], ["O", 0.3424, 0.6782, 0.6175], ["Al", 0.1669, 0.0114, 0.6402], ["O", 0.7446, 0.9564, 0.7383], ["O", 0.4812, 0.4874, 0.9634], ["Al", 0.1842, 0.0078, 0.948], ["O", 0.175, 0.3399, 0.6183], ["Al", 0.5944, 0.7178, 0.8682], ["Al", 0.6549, 0.6562, 0.634], ["Al", 0.0642, 0.8043, 0.7473], ["O", 0.8389, 0.2532, 0.7925], ["N", 0.1488, 0.34, 0.961], ["O", 0.9796, 0.4888, 0.6159], ["Al", 0.4173, 0.2238, 0.6847], ["Ca", 0.6961, 0.2865, 0.8261], ["O", 0.7959, 0.4772, 0.8586], ["Al", 0.5855, 0.0036, 0.8832], ["O", 0.8308, 0.1754, 0.6168], ["O", 0.8028, 0.6536, 0.6185], ["N", 0.4613, 0.7, 0.7168], ["N", 0.7838, 0.794, 0.7816], ["Al", 0.3375, 0.2013, 0.8898], ["O", 0.906, 0.3255, 0.6638], ["Al", 0.4713, 0.5591, 0.6894], ["Ca", 0.6524, 0.0449, 0.7718], ["Al", 0.8368, 0.3324, 0.6309], ["O", 0.4451, 0.0501, 0.7667], ["O", 0.6423, 0.8325, 0.9641], ["O", 0.0962, 0.9188, 0.6753], ["Al", 0.3066, 0.3526, 0.6434], ["O", 0.3658, 0.2611, 0.7787], ["Ca", 0.9852, 0.9237, 0.8133], ["Al", 0.2658, 0.6752, 0.7104], ["O", 0.74, 0.5243, 0.9179], ["Al", 0.4995, 0.4412, 0.7889], ["O", 0.3027, 0.4103, 0.7348], ["O", 0.1485, 0.3716, 0.8166], ["Al", 0.1794, 0.3692, 0.7046], ["N", 0.2129, 0.8155, 0.7231], ["O", 0.6872, 0.3523, 0.967], ["O", 0.0628, 0.1793, 0.7], ["Al", 0.7563, 0.6117, 0.7711], ["O", 0.2556, 0.0241, 0.9118], ["N", 0.4064, 0.9345, 0.8644], ["Al", 0.9774, 0.2126, 0.8015], ["O", 0.6991, 0.7033, 0.8397], ["O", 0.6727, 0.3203, 0.6165], ["Al", 0.3125, 0.3372, 0.9499], ["Al", 0.1193, 0.2544, 0.8492], ["O", 0.0799, 0.3528, 0.8753], ["O", 0.8391, 0.6539, 0.9655], ["Al", 0.9011, 0.2767, 0.8854], ["Al", 0.1347, 0.0605, 0.7034], ["O", 0.5032, 0.0038, 0.9706], ["Ca", 0.1977, 0.5984, 0.8713], ["O", 0.6348, 0.662, 0.6706], ["N", 0.2988, 0.4636, 0.6723], ["N", 0.5367, 0.2896, 0.8933], ["Al", 0.7355, 0.3899, 0.8912], ["O", 0.1304, 0.5845, 0.7813], ["O", 0.9738, 0.7023, 0.8235], ["N", 0.9017, 0.6268, 0.7492], ["O", 0.0202, 0.0152, 0.6205], ["N", 0.5739, 0.5067, 0.751], ["Al", 0.2517, 0.5541, 0.8021], ["Al", 0.451, 0.5861, 0.7492], ["Al", 0.5068, 0.8685, 0.9503], ["Ca", 0.7605, 0.7562, 0.9338], ["N", 0.1063, 0.4876, 0.7133], ["O", 0.6861, 0.906, 0.8757], ["O", 0.2542, 0.7053, 0.8237], ["N", 0.869, 0.3605, 0.9161], ["Al", 0.8857, 0.9468, 0.755], ["Al", 0.615, 0.8962, 0.7122], ["O", 0.507, 0.0167, 0.6159], ["Ca", 0.9215, 0.1093, 0.6571], ["N", 0.5009, 0.9497, 0.9179]]}, "structure_after_r2scan": {"lattice_angstrom": [[9.228, 5.328, 0.0], [-9.228, 5.328, 0.0], [0.0, 0.0, 47.025]], "sites_fractional": [["Si", 0.9998, 0.4978, 0.582], ["Si", 0.1682, 0.835, 0.5844], ["Si", 0.0027, 0.9959, 0.5851], ["Si", 0.1683, 0.3287, 0.5829], ["Si", 0.3339, 0.6647, 0.5834], ["Si", 0.3397, 0.169, 0.5808], ["Si", 0.4992, 0.4971, 0.5827], ["Si", 0.665, 0.8278, 0.5841], ["Si", 0.5001, 0.9986, 0.5807], ["Si", 0.6696, 0.3316, 0.5809], ["Si", 0.8306, 0.664, 0.584], ["Si", 0.8329, 0.1615, 0.5815], ["C", 0.167, 0.6668, 0.5705], ["C", 0.3334, 0.999, 0.5687], ["C", 0.1677, 0.1626, 0.5698], ["C", 0.3329, 0.4971, 0.5696], ["C", 0.5015, 0.8318, 0.5697], ["C", 0.5047, 0.3348, 0.5684], ["C", 0.6654, 0.6642, 0.5694], ["C", 0.8347, 0.995, 0.5709], ["C", 0.6681, 0.165, 0.568], ["C", 0.834, 0.4997, 0.5694], ["C", 0.9995, 0.8302, 0.5706], ["C", 0.0018, 0.3305, 0.5693], ["Si", 0.1666, 0.667, 0.5298], ["Si", 0.3326, 0.9994, 0.529], ["Si", 0.1663, 0.1654, 0.5295], ["Si", 0.3332, 0.4996, 0.5295], ["Si", 0.5005, 0.8327, 0.5294], ["Si", 0.5012, 0.3341, 0.5287], ["Si", 0.6663, 0.6664, 0.5295], ["Si", 0.8336, 0.9984, 0.5299], ["Si", 0.6669, 0.1665, 0.5285], ["Si", 0.8333, 0.5003, 0.5292], ["Si", 0.9997, 0.8328, 0.53], ["Si", 0.0008, 0.333, 0.5293], ["C", 0.1667, 0.5, 0.5159], ["C", 0.3333, 0.8333, 0.5159], ["C", 0.1667, 1.0, 0.5159], ["C", 0.3333, 0.3333, 0.5159], ["C", 0.5, 0.6667, 0.5159], ["C", 0.5, 0.1667, 0.5159], ["C", 0.6667, 0.5, 0.5159], ["C", 0.8333, 0.8333, 0.5159], ["C", 0.6667, 1.0, 0.5159], ["C", 0.8333, 0.3333, 0.5159], ["C", 0.0, 0.6667, 0.5159], ["C", 0.0, 0.1667, 0.5159], ["Si", 0.1667, 0.5, 0.4757], ["Si", 0.3333, 0.8333, 0.4757], ["Si", 0.1667, 1.0, 0.4757], ["Si", 0.3333, 0.3333, 0.4757], ["Si", 0.5, 0.6667, 0.4757], ["Si", 0.5, 0.1667, 0.4757], ["Si", 0.6667, 0.5, 0.4757], ["Si", 0.8333, 0.8333, 0.4757], ["Si", 0.6667, 1.0, 0.4757], ["Si", 0.8333, 0.3333, 0.4757], ["Si", 0.0, 0.6667, 0.4757], ["Si", 0.0, 0.1667, 0.4757], ["C", 0.1667, 0.6667, 0.4623], ["C", 0.3333, 0.0, 0.4623], ["C", 0.1667, 0.1667, 0.4623], ["C", 0.3333, 0.5, 0.4623], ["C", 0.5, 0.8333, 0.4623], ["C", 0.5, 0.3333, 0.4623], ["C", 0.6667, 0.6667, 0.4623], ["C", 0.8333, 0.0, 0.4623], ["C", 0.6667, 0.1667, 0.4623], ["C", 0.8333, 0.5, 0.4623], ["C", 0.0, 0.8333, 0.4623], ["C", 0.0, 0.3333, 0.4623], ["Si", 0.1667, 0.6667, 0.4221], ["Si", 0.3333, 0.0, 0.4221], ["Si", 0.1667, 0.1667, 0.4221], ["Si", 0.3333, 0.5, 0.4221], ["Si", 0.5, 0.8333, 0.4221], ["Si", 0.5, 0.3333, 0.4221], ["Si", 0.6667, 0.6667, 0.4221], ["Si", 0.8333, 0.0, 0.4221], ["Si", 0.6667, 0.1667, 0.4221], ["Si", 0.8333, 0.5, 0.4221], ["Si", 0.0, 0.8333, 0.4221], ["Si", 0.0, 0.3333, 0.4221], ["C", 1.0, 0.5, 0.4089], ["C", 0.1667, 0.8333, 0.4089], ["C", 0.0, 0.0, 0.4089], ["C", 0.1667, 0.3333, 0.4089], ["C", 0.3333, 0.6667, 0.4089], ["C", 0.3333, 0.1667, 0.4089], ["C", 0.5, 0.5, 0.4089], ["C", 0.6667, 0.8333, 0.4089], ["C", 0.5, 1.0, 0.4089], ["C", 0.6667, 0.3333, 0.4089], ["C", 0.8333, 0.6667, 0.4089], ["C", 0.8333, 0.1667, 0.4089], ["Si", 1.0, 0.5, 0.3686], ["Si", 0.1667, 0.8333, 0.3686], ["Si", 0.0, 0.0, 0.3686], ["Si", 0.1667, 0.3333, 0.3686], ["Si", 0.3333, 0.6667, 0.3686], ["Si", 0.3333, 0.1667, 0.3686], ["Si", 0.5, 0.5, 0.3686], ["Si", 0.6667, 0.8333, 0.3686], ["Si", 0.5, 1.0, 0.3686], ["Si", 0.6667, 0.3333, 0.3686], ["Si", 0.8333, 0.6667, 0.3686], ["Si", 0.8333, 0.1667, 0.3686], ["C", 0.1667, 0.6667, 0.3552], ["C", 0.3333, 0.0, 0.3552], ["C", 0.1667, 0.1667, 0.3552], ["C", 0.3333, 0.5, 0.3552], ["C", 0.5, 0.8333, 0.3552], ["C", 0.5, 0.3333, 0.3552], ["C", 0.6667, 0.6667, 0.3552], ["C", 0.8333, 0.0, 0.3552], ["C", 0.6667, 0.1667, 0.3552], ["C", 0.8333, 0.5, 0.3552], ["C", 0.0, 0.8333, 0.3552], ["C", 0.0, 0.3333, 0.3552], ["H", 0.1667, 0.6667, 0.3324], ["H", 0.3333, 0.0, 0.3324], ["H", 0.1667, 0.1667, 0.3324], ["H", 0.3333, 0.5, 0.3324], ["H", 0.5, 0.8333, 0.3324], ["H", 0.5, 0.3333, 0.3324], ["H", 0.6667, 0.6667, 0.3324], ["H", 0.8333, 0.0, 0.3324], ["H", 0.6667, 0.1667, 0.3324], ["H", 0.8333, 0.5, 0.3324], ["H", 0.0, 0.8333, 0.3324], ["H", 0.0, 0.3333, 0.3324], ["Si", 0.9991, 0.5035, 0.0005], ["Si", 0.1675, 0.8367, 0.0015], ["Si", 0.004, 0.0003, 0.9969], ["Si", 0.157, 0.3334, 0.9976], ["Si", 0.3334, 0.6693, 0.001], ["Si", 0.3319, 0.1698, 0.9995], ["Si", 0.4968, 0.4977, 0.9982], ["Si", 0.6635, 0.8333, 0.9997], ["Si", 0.4984, 0.0022, 0.0035], ["Si", 0.6663, 0.337, 0.0015], ["Si", 0.833, 0.6697, 0.0013], ["Si", 0.8298, 0.169, 0.9995], ["C", 0.1669, 0.669, 0.0134], ["C", 0.3311, 0.0025, 0.0142], ["C", 0.1632, 0.1687, 0.0125], ["C", 0.3306, 0.5002, 0.0119], ["C", 0.4994, 0.8332, 0.0145], ["C", 0.4991, 0.3352, 0.0135], ["C", 0.6636, 0.6667, 0.0124], ["C", 0.8342, 0.0007, 0.0108], ["C", 0.666, 0.1695, 0.0143], ["C", 0.834, 0.5037, 0.0143], ["C", 0.0004, 0.8356, 0.0133], ["C", 0.9962, 0.3354, 0.0133], ["Si", 0.1665, 0.6668, 0.0539], ["Si", 0.3324, 0.0008, 0.054], ["Si", 0.1654, 0.1669, 0.0527], ["Si", 0.3328, 0.4995, 0.0528], ["Si", 0.5, 0.8325, 0.0542], ["Si", 0.4994, 0.3336, 0.0534], ["Si", 0.6654, 0.6661, 0.0532], ["Si", 0.8344, 0.0003, 0.0525], ["Si", 0.667, 0.1676, 0.054], ["Si", 0.8336, 0.5004, 0.054], ["Si", 0.0004, 0.8345, 0.0535], ["Si", 0.9995, 0.3335, 0.0533], ["C", 0.1667, 0.5, 0.0668], ["C", 0.3333, 0.8333, 0.0668], ["C", 0.1667, 1.0, 0.0668], ["C", 0.3333, 0.3333, 0.0668], ["C", 0.5, 0.6667, 0.0668], ["C", 0.5, 0.1667, 0.0668], ["C", 0.6667, 0.5, 0.0668], ["C", 0.8333, 0.8333, 0.0668], ["C", 0.6667, 1.0, 0.0668], ["C", 0.8333, 0.3333, 0.0668], ["C", 0.0, 0.6667, 0.0668], ["C", 0.0, 0.1667, 0.0668], ["Si", 0.1667, 0.5, 0.1071], ["Si", 0.3333, 0.8333, 0.1071], ["Si", 0.1667, 1.0, 0.1071], ["Si", 0.3333, 0.3333, 0.1071], ["Si", 0.5, 0.6667, 0.1071], ["Si", 0.5, 0.1667, 0.1071], ["Si", 0.6667, 0.5, 0.1071], ["Si", 0.8333, 0.8333, 0.1071], ["Si", 0.6667, 1.0, 0.1071], ["Si", 0.8333, 0.3333, 0.1071], ["Si", 0.0, 0.6667, 0.1071], ["Si", 0.0, 0.1667, 0.1071], ["C", 0.1667, 0.6667, 0.1205], ["C", 0.3333, 0.0, 0.1205], ["C", 0.1667, 0.1667, 0.1205], ["C", 0.3333, 0.5, 0.1205], ["C", 0.5, 0.8333, 0.1205], ["C", 0.5, 0.3333, 0.1205], ["C", 0.6667, 0.6667, 0.1205], ["C", 0.8333, 0.0, 0.1205], ["C", 0.6667, 0.1667, 0.1205], ["C", 0.8333, 0.5, 0.1205], ["C", 0.0, 0.8333, 0.1205], ["C", 0.0, 0.3333, 0.1205], ["Si", 0.1667, 0.6667, 0.1606], ["Si", 0.3333, 0.0, 0.1606], ["Si", 0.1667, 0.1667, 0.1606], ["Si", 0.3333, 0.5, 0.1606], ["Si", 0.5, 0.8333, 0.1606], ["Si", 0.5, 0.3333, 0.1606], ["Si", 0.6667, 0.6667, 0.1606], ["Si", 0.8333, 0.0, 0.1606], ["Si", 0.6667, 0.1667, 0.1606], ["Si", 0.8333, 0.5, 0.1606], ["Si", 0.0, 0.8333, 0.1606], ["Si", 0.0, 0.3333, 0.1606], ["C", 1.0, 0.5, 0.1739], ["C", 0.1667, 0.8333, 0.1739], ["C", 0.0, 0.0, 0.1739], ["C", 0.1667, 0.3333, 0.1739], ["C", 0.3333, 0.6667, 0.1739], ["C", 0.3333, 0.1667, 0.1739], ["C", 0.5, 0.5, 0.1739], ["C", 0.6667, 0.8333, 0.1739], ["C", 0.5, 1.0, 0.1739], ["C", 0.6667, 0.3333, 0.1739], ["C", 0.8333, 0.6667, 0.1739], ["C", 0.8333, 0.1667, 0.1739], ["Si", 1.0, 0.5, 0.2142], ["Si", 0.1667, 0.8333, 0.2142], ["Si", 0.0, 0.0, 0.2142], ["Si", 0.1667, 0.3333, 0.2142], ["Si", 0.3333, 0.6667, 0.2142], ["Si", 0.3333, 0.1667, 0.2142], ["Si", 0.5, 0.5, 0.2142], ["Si", 0.6667, 0.8333, 0.2142], ["Si", 0.5, 1.0, 0.2142], ["Si", 0.6667, 0.3333, 0.2142], ["Si", 0.8333, 0.6667, 0.2142], ["Si", 0.8333, 0.1667, 0.2142], ["C", 0.1667, 0.6667, 0.2276], ["C", 0.3333, 0.0, 0.2276], ["C", 0.1667, 0.1667, 0.2276], ["C", 0.3333, 0.5, 0.2276], ["C", 0.5, 0.8333, 0.2276], ["C", 0.5, 0.3333, 0.2276], ["C", 0.6667, 0.6667, 0.2276], ["C", 0.8333, 0.0, 0.2276], ["C", 0.6667, 0.1667, 0.2276], ["C", 0.8333, 0.5, 0.2276], ["C", 0.0, 0.8333, 0.2276], ["C", 0.0, 0.3333, 0.2276], ["H", 0.1667, 0.6667, 0.2503], ["H", 0.3333, 0.0, 0.2503], ["H", 0.1667, 0.1667, 0.2503], ["H", 0.3333, 0.5, 0.2503], ["H", 0.5, 0.8333, 0.2503], ["H", 0.5, 0.3333, 0.2503], ["H", 0.6667, 0.6667, 0.2503], ["H", 0.8333, 0.0, 0.2503], ["H", 0.6667, 0.1667, 0.2503], ["H", 0.8333, 0.5, 0.2503], ["H", 0.0, 0.8333, 0.2503], ["H", 0.0, 0.3333, 0.2503], ["O", 0.6814, 0.9654, 0.6799], ["Al", 0.6229, 0.7076, 0.8056], ["Al", 0.9347, 0.3964, 0.6945], ["N", 0.3172, 0.092, 0.7216], ["O", 0.3517, 0.3359, 0.9143], ["Ca", 0.4715, 0.8442, 0.6474], ["O", 0.2546, 0.703, 0.6746], ["Ca", 0.6137, 0.1646, 0.9367], ["O", 0.2563, 0.1883, 0.8621], ["O", 0.5902, 0.6125, 0.9033], ["O", 0.9427, 0.5597, 0.684], ["N", 0.3234, 0.1709, 0.9636], ["O", 0.4229, 0.6339, 0.8574], ["O", 0.5016, 0.4943, 0.6179], ["N", 0.6085, 0.8676, 0.8183], ["O", 0.5294, 0.969, 0.7183], ["N", 0.0024, 0.5157, 0.9626], ["O", 0.829, 0.1853, 0.965], ["Al", 0.3316, 0.8874, 0.8996], ["O", 0.4909, 0.3617, 0.6991], ["Al", 0.9755, 0.3333, 0.9466], ["O", 0.37, 0.1929, 0.6157], ["O", 0.9744, 0.0522, 0.7758], ["Ca", 0.9367, 0.3902, 0.7561], ["Al", 0.1159, 0.6817, 0.8021], ["O", 0.1963, 0.7109, 0.9126], ["Al", 0.506, 0.1613, 0.6325], ["Al", 0.6503, 0.1122, 0.6936], ["Al", 0.5508, 0.4413, 0.9143], ["N", 0.5372, 0.142, 0.669], ["Ca", 0.7391, 0.5132, 0.709], ["N", 0.2482, 0.1256, 0.6628], ["Al", 0.2999, 0.0289, 0.7784], ["Al", 0.7836, 0.5531, 0.8329], ["Al", 0.83, 0.51, 0.9511], ["O", 0.7722, 0.273, 0.7129], ["Al", 0.7647, 0.9842, 0.8442], ["Al", 0.3649, 0.9483, 0.7312], ["O", 0.6564, 0.8086, 0.6194], ["N", 0.7359, 0.1238, 0.8637], ["N", 0.9544, 0.0648, 0.8353], ["Al", 0.4068, 0.284, 0.737], ["O", 0.1737, 0.837, 0.9649], ["N", 0.146, 0.8509, 0.7832], ["N", 0.6657, 0.436, 0.8045], ["Al", 0.1693, 0.678, 0.9487], ["O", 0.1761, 0.8563, 0.6189], ["O", 0.0027, 0.8846, 0.7317], ["Al", 0.43, 0.7866, 0.8377], ["O", 0.3333, 0.695, 0.9648], ["O", 0.0181, 0.9784, 0.9616], ["Ca", 0.168, 0.505, 0.646], ["N", 0.4328, 0.5494, 0.7903], ["Al", 0.1066, 0.7267, 0.6871], ["O", 0.3358, 0.6666, 0.6174], ["Al", 0.1347, 0.9591, 0.6423], ["O", 0.7325, 0.9066, 0.7375], ["O", 0.4793, 0.4796, 0.9632], ["Al", 0.1912, 0.0025, 0.9477], ["O", 0.1745, 0.3187, 0.6178], ["Al", 0.5941, 0.6799, 0.8695], ["Al", 0.6547, 0.6482, 0.6339], ["Al", 0.0542, 0.7581, 0.748], ["O", 0.8344, 0.2081, 0.793], ["N", 0.1445, 0.3357, 0.9608], ["O", 0.981, 0.4773, 0.6166], ["Al", 0.4041, 0.1777, 0.6858], ["Ca", 0.6923, 0.2446, 0.8259], ["O", 0.7982, 0.4394, 0.8587], ["Al", 0.586, 0.9652, 0.882], ["O", 0.8265, 0.1636, 0.6162], ["O", 0.8093, 0.6575, 0.6183], ["N", 0.4499, 0.6529, 0.7165], ["N", 0.7749, 0.7464, 0.7816], ["Al", 0.3517, 0.1929, 0.8923], ["O", 0.9064, 0.2974, 0.663], ["Al", 0.462, 0.5152, 0.6881], ["Ca", 0.6491, 0.9988, 0.7722], ["Al", 0.8372, 0.3201, 0.6313], ["O", 0.4393, 0.003, 0.767], ["O", 0.6421, 0.8251, 0.9644], ["O", 0.0712, 0.865, 0.6762], ["Al", 0.2881, 0.2918, 0.6425], ["O", 0.3599, 0.214, 0.7795], ["Ca", 0.9781, 0.8782, 0.8125], ["Al", 0.2568, 0.6317, 0.7108], ["O", 0.7649, 0.5289, 0.9183], ["Al", 0.491, 0.3956, 0.7895], ["O", 0.2928, 0.363, 0.735], ["O", 0.146, 0.3263, 0.8152], ["Al", 0.1706, 0.3232, 0.7046], ["N", 0.2016, 0.7696, 0.7237], ["O", 0.6845, 0.3554, 0.9669], ["O", 0.05, 0.1342, 0.6997], ["Al", 0.7475, 0.5638, 0.7716], ["O", 0.2593, 0.0096, 0.9117], ["N", 0.4051, 0.8967, 0.864], ["Al", 0.9736, 0.1674, 0.8017], ["O", 0.6948, 0.6595, 0.8409], ["O", 0.6733, 0.3132, 0.6174], ["Al", 0.3075, 0.3282, 0.95], ["Al", 0.1231, 0.2211, 0.8491], ["O", 0.0763, 0.3237, 0.8728], ["O", 0.8332, 0.6636, 0.9664], ["Al", 0.8963, 0.2478, 0.8822], ["Al", 0.1205, 0.0144, 0.7034], ["O", 0.4997, 0.9928, 0.9695], ["Ca", 0.2027, 0.5723, 0.8737], ["O", 0.627, 0.6305, 0.6707], ["N", 0.2885, 0.4097, 0.6716], ["N", 0.5518, 0.2821, 0.8985], ["Al", 0.7502, 0.389, 0.8936], ["O", 0.1253, 0.5417, 0.7818], ["O", 0.9681, 0.6587, 0.8234], ["N", 0.8926, 0.579, 0.7496], ["O", 0.0136, 0.9958, 0.6206], ["N", 0.5638, 0.4583, 0.7516], ["Al", 0.2468, 0.5107, 0.8024], ["Al", 0.4414, 0.5388, 0.749], ["Al", 0.501, 0.8513, 0.9506], ["Ca", 0.7705, 0.7725, 0.9315], ["N", 0.0999, 0.4439, 0.7132], ["O", 0.6904, 0.8688, 0.8766], ["O", 0.2513, 0.6624, 0.8243], ["N", 0.8701, 0.3295, 0.9137], ["Al", 0.8727, 0.8972, 0.7548], ["Al", 0.6034, 0.8498, 0.7113], ["O", 0.4991, 0.0116, 0.6153], ["Ca", 0.9018, 0.0757, 0.656], ["N", 0.5082, 0.929, 0.9172]]}, "definitions": "The barrier for holes is the channel's valence edge less the insulator's, and that for electrons is the insulator's conduction edge less the channel's. By our own rule, the glass's valence edge passes over one filled level for every 20 anions, which in oxides usually puts it 0.2 to 0.7 eV under the highest, and with nitrogen can put it further. Its conduction edge passes over up to as many empty levels that are spread over fewer than ten atoms.", "run_times": ["r²SCAN and HSE06 on the channel's crystal (8 atoms): 8 s on 16 vCPUs (Intel Xeon).", "melt, quench and vibrations of the glass with PET-MAD, 6 runs (122 atoms): 1,854 to 3,709 s each on 4 vCPUs (AMD EPYC).", "r²SCAN relaxation of the glass in the DFT code, 6 runs (122 atoms): 168 to 503 s each on 16 vCPUs (AMD EPYC, Intel Xeon).", "levels of the glass in the DFT code, once with HSE06 and twice with dielectric-dependent PBE0, 6 runs (122 atoms): 201 to 718 s each on 16 vCPUs (Intel Xeon).", "melt and quench of the insulator on the channel with PET-MAD, 10 runs (298 atoms): 1,309 to 1,564 s each on 16 vCPUs (AMD EPYC).", "r²SCAN relaxation of the stack in the DFT code, 10 runs (394 atoms): 174 to 1,010 s each on 16 vCPUs (AMD EPYC, Intel Xeon)."]}